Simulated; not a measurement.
{"formula": "NaTl3Tc2O8", "space_group": "C2/m", "property": "band gap", "method": {"name": "HSE06, without phonons or spin–orbit coupling", "program": "dft", "known_error": "In our one test on a magnet of a 4d or 5d metal HSE06's gap was about 2 eV wider than the measured one, and in 44 magnetic insulators of 3d metals it missed by 0.7 eV on average."}, "notes": ["The least direct gap is taken within one spin.", "Spin–orbit coupling, which is left out, may narrow this gap.", "In our tests on 202 insulators with thallium, it took 0.15 eV off the gap in the median, and up to 1.0.", "HSE06 with spin–orbit coupling isn't set up here for magnets.", "An atomic sphere holds only a third to three quarters of a 4d or 5d ion's spin.", "Coordinates of k are in the reciprocal axes of the conventional cell.", "The remaining notes are on the crystal's structure and ground state.", "Without a U, r²SCAN can turn an insulating oxide or halide with moments into a metal.", "r²SCAN can give a metal moments that are too large, or that the real one lacks, and can choose the wrong order."], "caution": "Some of these results are doubtful; see the notes after them.", "structure": {"cell": {"a": 10.485, "b": 6.058, "c": 7.757, "beta": 90.27}, "sites": [["Na", "2a", 0, 0, 0], ["Tl", "2c", 0, 0, 0.5], ["Tl", "4i", 0.3238, 0, 0.1652], ["Tc", "4i", 0.331, 0, 0.7129], ["O", "4i", 0.1733, 0, 0.7949], ["O", "4i", 0.3454, 0, 0.4873], ["O", "8j", 0.1021, 0.2496, 0.2109]], "relaxed_in": "r²SCAN", "starting_structure": "a calculated one from the Alexandria database"}, "values": {"band_gap_eV": 1.2, "gap_type": "indirect", "valence_top_at": "zone-boundary point k = (1, 0, −0.5)", "conduction_bottom_at": "zone-boundary point k = (0, 0, 0.5)", "least_direct_gap_eV": 1.41, "least_direct_gap_at": "zone-boundary point k = (0, 0, 0.5)", "band_gap_with_spin_orbit_eV": null, "sizes_of_the_largest_moments_within_atomic_spheres_μB": {"Tc": 0.41}}, "ground_state": {"method": "r²SCAN", "program": "dft", "energy_above_hull_meV_per_atom": 16, "band_gap_eV": 0.0, "band_gap_with_spin_orbit_eV": 0.0, "magnetic_order": "ferromagnetic", "kind_of_order_is_decided_in_this_method": false}, "notes_on_the_results": {"notes": ["Both edges belong to the majority spin.", "HSE06 can hold up moments and open a false gap in a compound of a 4d or 5d metal that is really a metal, as many ruthenates and molybdates are.", "The structure was relaxed as a metal's, since r²SCAN leaves it no gap.", "The remaining notes are on the crystal's structure and ground state.", "The crystal's relaxation began in space group P-3m1 with 14 atoms in the primitive cell, and didn't keep that symmetry.", "The magnetic order is undecided, since the lowest states are too close to rank with confidence."]}, "run_times": {"this_property": ["HSE06 single point with band energies, 2 runs (14 atoms, 75 k-points, spin-polarised): 65 s (bands at 6 k-points) and 66 s (bands at 5 k-points) on 16 vCPUs (Intel Xeon)."]}}